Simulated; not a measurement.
{"formula": "C10H10Cl2N2O2", "space_group": "P2_1", "property": "spin–orbit splittings at the band edges", "method": {"name": "r²SCAN with spin–orbit coupling", "program": "dft", "known_error": "In our tests on 11 semiconductors with no atom heavier than tellurium, r²SCAN's split-off energies were typically 5% under the measured ones (in Carrier and Wei, arXiv:cond-mat/0403409), while its gaps are usually too narrow, and its spin splittings have had only one test against measurement (Sakano et al., arXiv:1205.3005)."}, "notes": ["The bands, and so the gap, were made self-consistent with spin–orbit coupling, with no atom moved.", "Coordinates of k are in the reciprocal axes of the conventional cell.", "The remaining notes are on the crystal's structure and ground state.", "In a crystal of molecules, the gap in r²SCAN+rVV10 was typically 35 to 45% narrower than by G₀W₀ in our tests."], "structure": {"cell": {"a": 4.441, "b": 9.26, "c": 13.35, "beta": 91.49}, "sites": [["C", "2a", 0.0031, 0, 0.2229], ["C", "2a", 0.0278, 0.0266, 0.7811], ["C", "2a", 0.0257, 0.0194, 0.3347], ["C", "2a", 0.0574, 0.0796, 0.684], ["C", "2a", 0.103, 0.5156, 0.3945], ["C", "2a", 0.1672, 0.4122, 0.2004], ["C", "2a", 0.2207, 0.8509, 0.1014], ["C", "2a", 0.2921, 0.3996, 0.3759], ["C", "2a", 0.3284, 0.3488, 0.2791], ["C", "2a", 0.4424, 0.7372, 0.0824], ["H", "2a", 0.0389, 0.4206, 0.6269], ["H", "2a", 0.057, 0.0984, 0.1819], ["H", "2a", 0.077, 0.5546, 0.4702], ["H", "2a", 0.1249, 0.6062, 0.643], ["H", "2a", 0.1755, 0.0361, 0.9308], ["H", "2a", 0.2102, 0.168, 0.6702], ["H", "2a", 0.1902, 0.373, 0.1245], ["H", "2a", 0.2198, 0.4628, 0.8018], ["H", "2a", 0.2541, 0.0482, 0.3594], ["H", "2a", 0.482, 0.2606, 0.2651], ["O", "2a", 0.0544, 0.9024, 0.0367], ["O", "2a", 0.2209, 0.8897, 0.1974], ["N", "2a", 0.1916, 0.0846, 0.8621], ["N", "2a", 0.3871, 0.1874, 0.8469], ["Cl", "2a", 0.4444, 0.6723, 0.9601], ["Cl", "2a", 0.4824, 0.3152, 0.4754]], "relaxed_in": "r²SCAN+rVV10", "starting_structure": "a measured one from the Crystallography Open Database"}, "values": {"r²SCAN_gap_without_the_coupling_eV": 2.41, "r²SCAN_gap_with_the_coupling_eV": 2.41, "valence_top_at": "near k = (0.5, 0.5, −0.08)", "conduction_bottom_at": "near k = (0.5, 0.25, 0)", "valence_spin_splitting_meV": 0, "conduction_spin_splitting_meV": 0}, "ground_state": {"method": "r²SCAN+rVV10", "program": "dft", "energy_above_hull_meV_per_atom": 334, "magnetic_order": "none"}, "notes_on_the_results": {"notes": ["Without the coupling, neither edge is a threefold level that lies clear of the other bands, so no split-off energy is given.", "Spins at the valence edge: the band's two branches lie within 1 meV of each other. At the zone-boundary point k = (0.5, 0.5, 0) the level is fourfold, or nearly, so no one linear coefficient describes it.", "Spins at the conduction edge: the band's two branches lie within 1 meV of each other. The edge lies 0.170 Å⁻¹ from the zone-boundary point k = (0.5, 0, 0), where time reversal makes them meet, and 2.5 meV lower than the band there. That is more than the splitting, so the edge has been moved by something else, and no linear coefficient describes it."]}, "run_times": {"this_property": ["r²SCAN single point, 2 runs (52 atoms): 9 s (20 k-points) and 36 s (72 k-points) on 16 vCPUs.", "r²SCAN single point with band energies, 2 runs (52 atoms, 20 k-points): 25 s (bands at 36 k-points) and 31 s (bands at 54 k-points) on 16 vCPUs.", "r²SCAN+SOC single point with band energies (52 atoms, 20 k-points, with a search for the band edges over many further k-points): 4.0 min on 16 vCPUs (Intel Xeon).", "Together these used 91 vCPU-minutes."]}}